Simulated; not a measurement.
{"formula": "Ag3CoCl2F6", "space_group": "P-1", "property": "Bader charges", "method": {"name": "r²SCAN+U (U = 2.3 eV on Co), with Bader's analysis of the density", "program": "our DFT code", "known_error": "In our tests on over 100 crystals, our DFT code's and VASP's mean charges of an element differed by 0.01 e in the median, and by about 0.3 e at most, in perchlorates, where our DFT code's match a calculation with all the electrons."}, "notes": ["Sites are numbered by element in the order of the structure's list, and are given only where an element's atoms differ by 0.05 e or more.", "A Bader charge is not an oxidation state: in a salt it's usually smaller, and in an alloy it also counts how the atoms share the space.", "Our own script averages the atoms' charges, and gives any maximum of the density on a bond between two like atoms of a non-metal or metalloid to those atoms.", "The remaining notes are on the crystal's structure and ground state.", "r²SCAN+U can choose the wrong magnetic order, or give one to a crystal that really has none."], "caution": "The crystal's structure or ground state is in some doubt; see the notes after the results.", "values": {"mean_charges_e": {"Ag": 0.97, "Co": 1.97, "Cl": -0.39, "F": -0.69}, "charges_of_unlike_sites_e": {"Ag1": 0.79, "Ag2": 1.03, "Ag3": 1.1}, "mean_basin_volumes_Å3": {"Ag": 16.9, "Co": 7.5, "Cl": 23.9, "F": 13.9}}, "structure": {"cell": {"a": 4.909, "b": 6.321, "c": 6.786, "alpha": 64.66, "beta": 85.49, "gamma": 86.15}, "sites": [["Ag", "1a", 0, 0, 0], ["Ag", "1c", 0, 0.5, 0], ["Ag", "1f", 0.5, 0, 0.5], ["Co", "1g", 0, 0.5, 0.5], ["Cl", "2i", 0.3496, 0.1845, 0.1262], ["F", "2i", 0.1851, 0.6273, 0.6772], ["F", "2i", 0.2198, 0.1987, 0.6141], ["F", "2i", 0.2322, 0.6373, 0.2638]], "relaxed_in": "r²SCAN+U (U = 2.3 eV on Co)", "starting_structure": "a calculated one from the Alexandria database"}, "ground_state": {"method": "r²SCAN+U", "program": "our DFT code", "energy_above_hull_meV_per_atom": 36, "magnetic_order": "antiferromagnetic"}, "notes_on_the_results": {"notes": ["The remaining notes are on the crystal's structure and ground state.", "The crystal's relaxation began in space group C2/m with 12 atoms in the primitive cell, and didn't keep that symmetry.", "The crystal has moments on Ag, which has no U, and in our tests on such compounds so narrow a gap in r²SCAN+U was typically a seventh of HSE06's."]}, "run_times": {"this_property": ["Our DFT code, r²SCAN+U single point with Bader charges (24 atoms, 120 k-points, spin-polarised): 83 s on 16 vCPUs (Intel Xeon)."]}}